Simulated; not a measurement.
{"formula": "RbSb2(PO4)(SO4)2", "space_group": "P-1", "property": "Seebeck coefficient against doping and temperature", "of": {"carriers": "electrons"}, "method": {"name": "Boltzmann equation at a constant relaxation time, on HSE06's bands with spin–orbit coupling, as our own script fitted them to its levels and r²SCAN's", "program": "The DFT code and BoltzTraP2 26.3.1", "known_error": "In our only tests with gaps over 1 eV in r²SCAN, on three oxides and TiCoSb, whose gaps reach 2.2 eV, it fell short of all 14 measured coefficients, typically by a third. Our checks add no k-points between the lines that a note describes, so a value can occasionally be off by several times what they show, above all where many bands cross near an edge, as in a supercell."}, "notes": ["Each mass is that of one parabolic band with as many electrons and the same conductivity or Seebeck coefficient.", "While one sign of carrier conducts, the coefficient depends on how the relaxation time changes with energy, and not on its length. The second set of values has scattering in proportion to the density of states, which in doped crystals missed measurements by more, nearly always falling short, and sometimes had the wrong sign.", "The highest power factor is sought among the dopings of 10¹⁷ to 10²¹ per cm³ that give the coefficient the carriers' own sign, and leave the Fermi level within 0.5 eV of the gap.", "Doping only moves the Fermi level in the static crystal's bands, which is crude at 10²¹ per cm³. Phonon drag and polarons are left out, and whether the crystal can be so doped or so heated isn't calculated.", "The remaining notes are on the crystal's structure and ground state.", "The gap in r²SCAN is typically 20 to 30% too narrow, by our tests."], "caution": "Some of these results are doubtful; see the notes after them.", "values": {"net_doping_per_cm3": [1e+18, 1e+19, 1e+20, 1e+21], "seebeck_coefficient_microvolt_per_K": {"300 K": [-599, -401, -206, -58], "600 K": [-674, -476, -279, -104], "900 K": [-715, -517, -319, -129]}, "seebeck_coefficient_with_scattering_by_density_of_states_microvolt_per_K": {"300 K": [-569, -371, -180, -25], "600 K": [-641, -443, -246, -62], "900 K": [-680, -481, -284, -91]}, "seebeck_coefficient_by_axis_microvolt_per_K": {"best conducting": {"300 K": [-606, -408, -213, -60], "600 K": [-680, -481, -285, -107], "900 K": [-719, -520, -323, -130]}, "second": {"300 K": [-569, -370, -174, -37], "600 K": [-645, -446, -251, -88], "900 K": [-695, -497, -300, -121]}, "third": {"300 K": [-612, -413, -213, -49], "600 K": [-668, -470, -272, -99], "900 K": [-708, -510, -313, -126]}}, "conductivity_over_relaxation_time_1e18_per_ohm_m_s": {"300 K": [0.016, 0.16, 1.6, 11], "600 K": [0.013, 0.13, 1.3, 10], "900 K": [0.011, 0.11, 1.1, 9.1]}, "conductivity_over_relaxation_time_by_axis_1e18_per_ohm_m_s": {"best conducting": {"300 K": [0.038, 0.38, 3.7, 29], "600 K": [0.032, 0.32, 3.1, 27], "900 K": [0.027, 0.27, 2.7, 23]}, "second": {"300 K": [0.0093, 0.092, 0.82, 3.4], "600 K": [0.0058, 0.058, 0.55, 3.4], "900 K": [0.0043, 0.043, 0.41, 3.0]}, "third": {"300 K": [0.0024, 0.024, 0.23, 1.3], "600 K": [0.002, 0.02, 0.19, 1.4], "900 K": [0.0016, 0.016, 0.15, 1.2]}}, "fermi_level_above_the_conduction_band_bottom_eV": {"300 K": [-0.12, -0.06, 0.0, 0.14], "600 K": [-0.3, -0.18, -0.06, 0.12], "900 K": [-0.49, -0.32, -0.13, 0.09]}, "conductivity_mass_in_electron_masses": {"300 K": [1.7, 1.7, 1.8, 2.5], "600 K": [2.1, 2.1, 2.2, 2.7], "900 K": [2.6, 2.6, 2.6, 3.1]}, "seebeck_mass_in_electron_masses": {"300 K": [2.3, 2.3, 2.2, 1.9], "600 K": [2.0, 2.0, 2.0, 1.9], "900 K": [1.9, 1.9, 1.8, 1.6]}, "highest_power_factor_over_relaxation_time_1e10_W_per_m_K2_s": {"300 K": 6.9, "600 K": 13, "900 K": 17}, "doping_at_that_power_factor_per_cm3": {"300 K": 2e+20, "600 K": 4e+20, "900 K": 5e+20}, "seebeck_coefficient_at_that_power_factor_microvolt_per_K": {"300 K": -172, "600 K": -168, "900 K": -181}, "gap_of_these_bands_eV": 5.52}, "structure": {"cell": {"a": 5.193, "b": 7.995, "c": 12.93, "alpha": 82.2, "beta": 87.72, "gamma": 86.86}, "sites": [["Rb", "2i", 0.2247, 0.3336, 0.1461], ["Sb", "2i", 0.2798, 0.2352, 0.4627], ["Sb", "2i", 0.3072, 0.1939, 0.8244], ["P", "2i", 0.2338, 0.5332, 0.6397], ["S", "2i", 0.2086, 0.8882, 0.3444], ["S", "2i", 0.2409, 0.7887, 0.0292], ["O", "2i", 0.0035, 0.6983, 0.0701], ["O", "2i", 0.0126, 0.3503, 0.3633], ["O", "2i", 0.0652, 0.1066, 0.6824], ["O", "2i", 0.2123, 0.4244, 0.7474], ["O", "2i", 0.2298, 0.83, 0.4573], ["O", "2i", 0.2439, 0.954, 0.0646], ["O", "2i", 0.2493, 0.435, 0.5469], ["O", "2i", 0.266, 0.788, 0.9172], ["O", "2i", 0.3191, 0.0556, 0.317], ["O", "2i", 0.3577, 0.7637, 0.2849], ["O", "2i", 0.4685, 0.6783, 0.0795], ["O", "2i", 0.4745, 0.637, 0.6409]], "relaxed_in": "r²SCAN", "starting_structure": "a calculated one from the Materials Project"}, "ground_state": {"method": "r²SCAN", "program": "dft", "energy_above_hull_meV_per_atom": 0, "magnetic_order": "none"}, "notes_on_the_results": {"notes": ["The bands are r²SCAN's, corrected by a fit to HSE06's own levels at 36 k-points. Near the edges the fit misses a point that is left out of it by about 2 meV, on average.", "The bands have a gap of 5.52 eV, against a gap of 4.65 eV in r²SCAN with spin–orbit coupling.", "The sums count the calculated bands' states within 1.2 eV of the band edges, with BoltzTraP2's limit on the Fermi function's argument (fd._FD_XMAX) set to 60. For the second set, our script finds the mean squared velocity at each energy in bins of 0.005 meV, on up to eight randomly shifted k-meshes.", "BoltzTraP2 interpolated the bands from 604 k-points that symmetry leaves distinct, and misses further points near the edges by about 1 meV. The crystal's lattice planes lie up to 12.8 Å apart, so each k-point near a band edge was put on a line of 12 across the zone, at right angles to those planes. As a check, the sums were repeated with lines of half as many, and with a Fourier series that is smoother from one line to the next, each time with other random shifts. That changes the given tables of Seebeck coefficients and conductivities by 1% or less, with a coefficient's size taken as at least 86 μV/K and at most 500.", "The values without an axis are for grains of all orientations side by side. In so low a symmetry the axes are the conductivity's principal ones, which are found anew at each doping and temperature. It can conduct under 5% as well along the third as it does at best, so the coefficient there is of little use."]}, "run_times": {"this_property": ["r²SCAN+SOC single point with band energies, 8 runs (36 atoms, 24 k-points): from 37 s (bands at 6 k-points) to 2.4 min (bands at 53 k-points) on 16 vCPUs (Intel Xeon), summing to 14 min.", "Gaussian-process model of a hybrid's correction to the bands, 3 runs: 2 to 3 s each on 4 vCPUs (AMD EPYC), summing to 8 s.", "HSE06+SOC single point with band energies, 5 runs (36 atoms, 8 k-points, bands at 6 k-points, light settings): 2.4 to 4.2 min each on 32 vCPUs (Intel Xeon), summing to 16 min.", "r²SCAN+SOC single point with band energies, 6 runs (36 atoms, 24 k-points): from 1.8 min to 4.5 min (both of those: bands at 61 k-points) on 16 vCPUs (Intel Xeon), summing to 19 min.", "BoltzTraP2, band interpolation and Boltzmann transport, 3 runs (36 atoms, 17 bands): from 27 s (325 irreducible k-points) to 28 s (604 irreducible k-points) on 4 vCPUs, summing to 82 s.", "Together these used 17 vCPU-hours."]}}